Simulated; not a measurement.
{"formula": "Y2Ag2NpS6", "space_group": "C2/m", "property": "magnetic ground state among collinear orders", "method": {"name": "r²SCAN", "program": "dft", "known_error": "On compounds of Ce, Yb and the actinides in our tests, it told rightly whether a magnet has a net moment or is an antiferromagnet in 29 of 41, and gave moments to 30 of 43 that have no magnetic order."}, "notes": ["The moments are spins alone, and a site's is that within a sphere whose radius is about 0.4 of its atom's shortest bond.", "A label such as S1 counts that element's sites, in the structure's order.", "The values with spin–orbit coupling rest on a further run, with no atom moved and the spins started along c. All the others leave it out. A small change in an actinide's spin doesn't show that the coupling matters little.", "A partly filled 5f shell has several states in r²SCAN, and a calculation can end in one that is up to 0.1 eV per atom above the lowest, with another gap and another ranking of the magnetic orders.", "The moments on neptunium are the spins alone, without the orbital moment, which opposes the spin and is usually as large or larger. The real moments on neptunium, and their order, may be quite different, or they may vanish.", "r²SCAN puts the filled 5f levels of neptunium too high and the empty ones too low, so the real gap may be much wider than r²SCAN's.", "With spin–orbit coupling a gap in r²SCAN is usually too narrow, so it needn't be nearer the real one than the gap without."], "values": {"magnetic_order": "antiferromagnetic", "kind_of_order_is_decided_in_this_method": false, "net_moment_μB_per_formula_unit": 0.0, "site_moments_μB": {"Np": [2.94, -2.94], "S1": [0.03, -0.03]}, "with_spin_orbit": {"sizes_of_spin_moments_μB": {"Np": 2.78}}, "without_it_on_the_same_k_points": {"sizes_of_spin_moments_μB": {"Np": 2.94}}, "list_of_orders_from_another_structure_or_filling": null}, "structure": {"cell": {"a": 6.939, "b": 12.132, "c": 6.463, "beta": 100.6}, "sites": [["Ag", "4g", 0, 0.1246, 0], ["Y", "4h", 0, 0.3344, 0.5], ["Np", "2c", 0, 0, 0.5], ["S", "4i", 0.2873, 0, 0.2716], ["S", "8j", 0.2026, 0.1664, 0.7264]], "relaxed_in": "r²SCAN", "starting_structure": "a calculated one from the Alexandria database"}, "ground_state": {"method": "r²SCAN", "program": "dft", "energy_above_hull_meV_per_atom": 24}, "notes_on_the_results": {"notes": ["The magnetic order is undecided, since the orders that were compared may have ended in different structures or states. The values are for the one that ends lowest. Spins are parallel out to 6.46 Å, and opposed in all of the Np–Np pairs at 6.94 Å and in half at 6.99 Å. The spins form alternating (110) layers, 5.9 Å apart. With its spins parallel, the net moment is 3.00 μB per formula unit, which counts the spin outside the spheres too.", "This is the lowest state found from seven collinear starts. The comparison of the orders puts this state 1.5 meV per Np below parallel spins.", "Parallel spins gain 122 meV per Np in a state that another run of the search reached, and that their final run lacks. The comparison of the orders is with that run, which has 22% of this state's k-points. Such a coarse mesh can put its energy several meV per magnetic atom off. So the difference isn't counted as a coupling of the spins, and parallel ones may lie lower still. Much of that gain may come from another filling of the f orbitals."]}}